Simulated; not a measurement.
{"formula": "InAsO3", "space_group": "R3m", "property": "Seebeck coefficient against doping and temperature", "of": {"carriers": "electrons"}, "method": {"name": "Boltzmann equation at a constant relaxation time, on r²SCAN's bands with spin–orbit coupling", "program": "The DFT code and BoltzTraP2 26.3.1", "known_error": "In our only tests with gaps over 1 eV in r²SCAN, on three oxides and TiCoSb, whose gaps reach 2.2 eV, it fell short of all 14 measured coefficients, typically by a third."}, "notes": ["BoltzTraP2 interpolated the bands from 130 k-points that symmetry leaves distinct, and misses further points near the edges by about 3 meV.", "Each mass is that of one parabolic band with as many electrons and the same conductivity or Seebeck coefficient.", "The values without an axis are for grains of all orientations side by side.", "While one sign of carrier conducts, the coefficient depends on how the relaxation time changes with energy, and not on its length. The second set of values has scattering in proportion to the density of states, which in doped crystals missed measurements by more, nearly always falling short, and sometimes had the wrong sign.", "The highest power factor is sought among the dopings of 10¹⁷ to 10²¹ per cm³ that give the coefficient the carriers' own sign, and leave the Fermi level within 0.5 eV of the gap.", "Doping only moves the Fermi level in the static crystal's bands, which is crude at 10²¹ per cm³. Phonon drag and polarons are left out, and whether the crystal can be so doped or so heated isn't calculated.", "The remaining notes are on the crystal's structure and ground state.", "The gap in r²SCAN is typically 20 to 30% too narrow, by our tests."], "caution": "Some of these results are doubtful; see the notes after them.", "structure": {"cell": {"a": 5.813, "c": 7.986}, "sites": [["In", "3a", 0, 0, 0], ["As", "3a", 0, 0, 0.3554], ["O", "9b", 0.1885, 0.8115, 0.8898]], "relaxed_in": "r²SCAN", "starting_structure": "a calculated one from the Alexandria database"}, "values": {"net_doping_per_cm3": [1e+18, 1e+19, 1e+20, 1e+21], "seebeck_coefficient_microvolt_per_K": {"300 K": [-403, -212, -68, null], "600 K": [-493, -298, -124, null], "900 K": [-547, -350, -166, null]}, "seebeck_coefficient_with_scattering_by_density_of_states_microvolt_per_K": {"300 K": [-353, -168, -42, null], "600 K": [-443, -249, -84, null], "900 K": [-494, -298, -119, null]}, "seebeck_coefficient_by_axis_microvolt_per_K": {"a": {"300 K": [-403, -212, -68, null], "600 K": [-493, -298, -124, null], "900 K": [-547, -350, -166, null]}, "c": {"300 K": [-403, -212, -68, null], "600 K": [-494, -298, -125, null], "900 K": [-548, -351, -168, null]}}, "conductivity_over_relaxation_time_1e18_per_ohm_m_s": {"300 K": [0.056, 0.56, 5.3, null], "600 K": [0.054, 0.54, 5.1, null], "900 K": [0.052, 0.52, 5.0, null]}, "conductivity_over_relaxation_time_by_axis_1e18_per_ohm_m_s": {"a": {"300 K": [0.062, 0.61, 5.8, null], "600 K": [0.059, 0.59, 5.6, null], "900 K": [0.057, 0.57, 5.4, null]}, "c": {"300 K": [0.045, 0.45, 4.3, null], "600 K": [0.044, 0.43, 4.2, null], "900 K": [0.042, 0.42, 4.0, null]}}, "fermi_level_above_the_conduction_band_bottom_eV": {"300 K": [-0.06, 0.01, 0.15, null], "600 K": [-0.17, -0.04, 0.13, null], "900 K": [-0.3, -0.12, 0.11, null]}, "conductivity_mass_in_electron_masses": {"300 K": [0.5, 0.5, 0.53, null], "600 K": [0.52, 0.52, 0.55, null], "900 K": [0.54, 0.55, 0.57, null]}, "seebeck_mass_in_electron_masses": {"300 K": [0.49, 0.49, 0.5, null], "600 K": [0.5, 0.5, 0.51, null], "900 K": [0.51, 0.51, 0.51, null]}, "highest_power_factor_over_relaxation_time_1e10_W_per_m_K2_s": {"300 K": 2.9, "600 K": 8.0, "900 K": 14}, "doping_at_that_power_factor_per_cm3": {"300 K": 3e+19, "600 K": 8e+19, "900 K": 1e+20}, "seebeck_coefficient_at_that_power_factor_microvolt_per_K": {"300 K": -129, "600 K": -136, "900 K": -140}, "gap_of_these_bands_eV": 3.4}, "ground_state": {"method": "r²SCAN", "program": "dft", "energy_above_hull_meV_per_atom": 39, "magnetic_order": "none"}, "notes_on_the_results": {"notes": ["The bands have a gap of 3.40 eV, against a gap of 3.40 eV without spin–orbit coupling.", "Within 0.3 eV of their bottom, the conduction bands have minima at Γ (one valley).", "A null Seebeck coefficient at one doping is where the Fermi level would lie over 0.5 eV beyond the gap, which wasn't calculated."]}, "run_times": {"this_property": ["r²SCAN+SOC single point with band energies, 2 runs (5 atoms, 112 k-points): 18 s (bands at 18 k-points) and 20 s (bands at 58 k-points) on 4 vCPUs (Intel Xeon).", "r²SCAN+SOC single point with band energies (5 atoms, 112 k-points, bands at 94 k-points): 4 s on 16 vCPUs (AMD EPYC).", "BoltzTraP2, band interpolation and Boltzmann transport (5 atoms, 10 bands, 130 irreducible k-points): 11 s on 4 vCPUs (AMD EPYC).", "BoltzTraP2, band interpolation and search for valleys (5 atoms, 10 bands, 130 irreducible k-points): 3 s on 4 vCPUs (AMD EPYC).", "Together these used 4.5 vCPU-minutes."]}}